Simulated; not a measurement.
{"formula": "LiBa4Ta3O12", "space_group": "P6_3mc", "property": "relaxed structure and ground state", "method": {"name": "PBEsol", "program": "dft", "in_general": "The crystal is relaxed with density functional theory in a plane-wave PAW code, using PBEsol, a GGA functional, with spin. DFT starts from a learned potential's guess (PET-MAD or PET-OMat) where that lies near the starting structure, and from the starting structure too where the guess goes far. A few collinear magnetic orders are tried wherever a moment survives, and the relaxation keeps the starting symmetry unless such an order lowers it. All this is at 0 K, for perfectly ordered crystals, without zero-point energy, spin–orbit coupling, a Hubbard U or long-range dispersion forces."}, "values": {"volume_Å3_per_atom": 13.68, "density_g_per_cm3": 7.84, "formation_energy_eV_per_atom": -3.056, "band_gap_eV": 3.18, "least_direct_gap_eV": 3.18, "magnetic_order": "none"}, "structure": {"cell": {"a": 5.762, "c": 19.029}, "sites": [["Li", "2a", 0, 0, 0.0231], ["Ba", "2a", 0, 0, 0.1857], ["Ba", "2b", "1/3", "2/3", 0.0438], ["Ba", "2b", "1/3", "2/3", 0.4421], ["Ba", "2b", "1/3", "2/3", 0.8204], ["Ta", "2a", 0, 0, 0.3798], ["Ta", "2b", "1/3", "2/3", 0.25], ["Ta", "2b", "1/3", "2/3", 0.6232], ["O", "6c", 0.1687, 0.8313, 0.3108], ["O", "6c", 0.1724, 0.8276, 0.5709], ["O", "6c", 0.1605, 0.8395, 0.9322], ["O", "6c", 0.4994, 0.5006, 0.1927]], "relaxed_in": "PBEsol", "starting_structure": "a measured one from the Crystallography Open Database", "before_relaxation": {"space_group": "P6_3mc", "cell": {"a": 5.802, "c": 19.085}, "sites": [["Li", "2a", 0, 0, 0], ["Ba", "2a", 0, 0, 0.1875], ["Ba", "2b", "1/3", "2/3", 0.0625], ["Ba", "2b", "1/3", "2/3", 0.4375], ["Ba", "2b", "1/3", "2/3", 0.8125], ["Ta", "2a", 0, 0, 0.375], ["Ta", "2b", "1/3", "2/3", 0.25], ["Ta", "2b", "1/3", "2/3", 0.625], ["O", "6c", 0.1667, 0.8333, 0.3125], ["O", "6c", 0.1667, 0.8333, 0.5625], ["O", "6c", 0.1667, 0.8333, 0.9375], ["O", "6c", 0.5, 0.5, 0.1875]]}}, "measured": ["The calculation began from the structure of COD 1528754 (Negas et al., Journal of Solid State Chemistry, 1973)."], "notes_on_the_results": {"notes": ["Relaxed LiBa₄Ta₃O₁₂: space group P6_3mc, 40 atoms in the primitive cell, 13.68 Å³ per atom, 7.84 g/cm³", "Neighbours: Li has 6 O (3 at 1.95 and 3 at 2.36 Å) [LiO₆ octahedron, uneven bonds, angles 72 to 100°]. Ba1 and Ba4 have 12 O at 2.74 to 2.95 Å [BaO₁₂ cuboctahedron]. Ba2 has 12 O (3 at 2.74, 6 at 2.93 and 3 at 3.28 Å) [BaO₁₂ cuboctahedron]. Ba3 has 12 O (6 at 2.89, 3 at 2.93 and 3 at 2.99 Å) [BaO₁₂ anticuboctahedron]. Ta1 and Ta3 have 6 O (3 at 1.89 and 3 at 2.13 to 2.14 Å) [TaO₆ octahedron, uneven bonds, angles 85 to 95°]. Ta2 has 6 O (3 at 1.98 and 3 at 2.01 Å) [TaO₆ octahedron]. O1 and O4 have 2 Ta at 1.98 to 2.14 Å (175 to 177° apart) and 4 Ba at 2.88 to 3.28 Å. O2 has 1 Ta at 1.89 Å, 1 Li at 1.95 Å and 4 Ba (1 at 2.78 and 3 at 2.93 Å). O3 has 1 Ta at 1.89 Å, 1 Li at 2.36 Å and 4 Ba (2 at 2.74 and 2 at 2.89 Å). The shortest Li–Ta distance is 2.73 Å, Li–Ba 3.09 Å, Ba–Ta 3.45 Å and Ba–Ba 3.85 Å.", "DFT ends in this structure both from the starting structure and from a learned potential's guess.", "Formation energy: −3.056 eV per atom, from bcc Li (space group Im-3m), bcc Ba (space group Im-3m), bcc Ta (space group Im-3m) and O₂ molecules.", "Magnetism: no moments survive from a start with parallel spins.", "Band gap (PBEsol): 3.18 eV, direct, at Γ."]}, "run_times": {"this_calculation": ["The learned potential PET-MAD, first guess at the structure, which DFT may not use (40 atoms): 11 s on 4 vCPUs (Intel Xeon).", "PBEsol single point, 3 runs (40 atoms): from 2.0 min (32 k-points, spin-polarised) to 2.1 min (98 k-points) on 4 vCPUs (AMD EPYC), summing to 6.1 min.", "PBEsol relaxation, 2 runs (40 atoms, 32 k-points, 7 steps): 20 to 21 s each on 16 vCPUs.", "PBEsol single point with band energies (40 atoms, 32 k-points, bands at 40 k-points): 46 s on 16 vCPUs (Intel Xeon).", "PBEsol single point with band energies (40 atoms, 32 k-points, bands at 4 k-points): 53 s on 4 vCPUs (AMD EPYC).", "Together these used 52 vCPU-minutes."]}}